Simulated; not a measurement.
{"formula": "Ba2ScGaS5", "space_group": "Cmc2_1", "property": "Pockels effect", "method": {"name": "r²SCAN perturbation theory for χ⁽²⁾, the Raman tensors and the Born charges, and r²SCAN+rVV10 finite displacements for the vibrations at Γ, in a clamped cell at 0 K and at low optical frequency", "program": "The DFT code, with our own scripts for combining those by Veithen, Gonze and Ghosez's formula", "known_error": "In our tests on ten bulk crystals with gaps over 1.5 eV in r²SCAN, a main entry was typically 16% from the measured one and 0.6 to 1.3 times it, but three or four times off against films of AlN and GaN, and other entries were rougher."}, "notes": ["r is in Voigt's notation, with x, y and z along a, b and c. Symmetry gives the entries that aren't listed, and all change sign in the inverted crystal.", "Each largest value is over all polarisations of the light and directions of the field. The field's sense, which isn't given, is the one that makes r positive, and its parts' signs follow that.", "A field E changes the refractive index n by −n³rE/2.", "The remaining notes are on the crystal's structure and ground state.", "The gap in r²SCAN+rVV10 is typically 20 to 30% too narrow, by our tests."], "values": {"largest_r_pm_per_V": 2.18, "largest_n3r_pm_per_V": 25.8, "largest_n3r_over_the_permittivity_along_the_field_pm_per_V": 2.17, "of_the_largest_r": {"light_polarised": "at θ = 48° from z and φ = 90° from x", "field": "at θ = 49° from z and φ = 90° from x", "electrons_part_pm_per_V": 0.96, "ions_part_pm_per_V": 1.23, "clamped_permittivity_along_the_field": 11.9, "vibrations_that_give_most": [{"frequency_cm-1": 303, "part_pm_per_V": 0.43, "kinetic_energy": "72% on S, 16% on Sc and 12% on Ga"}]}, "r_pm_per_V": {"r42": -1.65, "r23": -1.6, "r13": 1.41, "r33": -1.24, "r51": 1.19}, "electrons_parts_pm_per_V": {"r42": -0.72, "r23": -0.71, "r13": 0.97, "r33": -0.54, "r51": 1.07}, "ions_parts_pm_per_V": {"r42": -0.93, "r23": -0.89, "r13": 0.45, "r33": -0.7, "r51": 0.11}, "refractive_indices_for_light_polarised": {"along a": 2.394, "along b": 2.281, "along c": 2.27}}, "structure": {"cell": {"a": 3.939, "b": 17.882, "c": 12.702}, "sites": [["Ba", "4a", 0, 0.1199, 0], ["Ba", "4a", 0, 0.1321, 0.3676], ["Sc", "4a", 0, 0.2083, 0.662], ["Ga", "4a", 0, 0.4392, 0.2514], ["S", "4a", 0, 0.0513, 0.6503], ["S", "4a", 0, 0.2945, 0.0319], ["S", "4a", 0, 0.3141, 0.304], ["S", "4a", 0, 0.3449, 0.6809], ["S", "4a", 0, 0.5002, 0.4036]], "relaxed_in": "r²SCAN+rVV10", "starting_structure": "a calculated one from the Alexandria database"}, "ground_state": {"method": "r²SCAN+rVV10", "program": "dft", "energy_above_hull_meV_per_atom": 17, "magnetic_order": "none"}, "notes_on_the_results": {"notes": ["The electrons' response keeps r²SCAN's own gap, which is about 2.2 eV on its k-mesh, though a mesh can miss the band edges. The cell is clamped, as above its acoustic resonances, so the part that a piezoelectric strain adds is left out.", "The product n³r is largest for about the same light and field as r.", "The ratio of n³r to the clamped permittivity along the field is largest for about the same light and field as r."]}, "run_times": {"this_property": ["r²SCAN DFPT Raman tensors and χ⁽²⁾ with their ground state (18 atoms, 24 k-points, 162-point k-mesh for the density and further k-points of its own for the field's response): 4.4 min on 16 vCPUs (AMD EPYC).", "r²SCAN+rVV10 finite-difference Γ-point phonons with their ground state (18 atoms, 40 k-points): 3.0 min on 16 vCPUs (AMD EPYC).", "r²SCAN DFPT permittivity and Born charges with their ground state (18 atoms, 40 k-points, further k-points of its own for the field's response): 28 s on 16 vCPUs (AMD EPYC).", "Together these used 2.1 vCPU-hours."]}}